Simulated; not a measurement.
{"formula": "Ba6Sn2NS", "space_group": "Fm-3m", "property": "Bader charges", "method": {"name": "r²SCAN+rVV10, with Bader's analysis of the density", "program": "our DFT code", "known_error": "In our tests on over 100 crystals, our DFT code's and VASP's mean charges of an element differed by 0.01 e in the median, and by about 0.3 e at most, in perchlorates, where our DFT code's match a calculation with all the electrons."}, "notes": ["A Bader charge is not an oxidation state: in a salt it's usually smaller, and in an alloy it also counts how the atoms share the space.", "Our own script averages the atoms' charges, and gives any maximum of the density on a bond between two like atoms of a non-metal or metalloid to those atoms.", "Electrons between the atoms, as in an electride, count as an atom's unless the density has a maximum there.", "The values leave out spin–orbit coupling."], "caution": "The crystal's structure or ground state is in some doubt; see the notes after the results.", "values": {"mean_charges_e": {"Ba": 1.23, "Sn": -2.01, "N": -1.89, "S": -1.49}, "mean_basin_volumes_Å3": {"Ba": 31.3, "Sn": 69.3, "N": 18.9, "S": 31.5}}, "structure": {"cell": {"a": 11.463}, "sites": [["Ba", "24e", 0.2359, 0, 0], ["Sn", "8c", 0.25, 0.25, 0.25], ["N", "4a", 0, 0, 0], ["S", "4b", 0.5, 0.5, 0.5]], "relaxed_in": "r²SCAN+rVV10", "starting_structure": "a calculated one from the Alexandria database"}, "ground_state": {"method": "r²SCAN+rVV10", "program": "our DFT code", "energy_above_hull_meV_per_atom": 84, "magnetic_order": "ferromagnetic", "kind_of_order_is_decided_in_this_method": false}, "notes_on_the_results": {"notes": ["The remaining notes are on the crystal's structure and ground state.", "The magnetic order is undecided, since the lowest states are too close to rank with confidence. DFT often gives a metal weak moments that the real one lacks, so this one's may not be real."]}, "run_times": {"this_property": ["Our DFT code, r²SCAN+rVV10 single point with Bader charges (10 atoms, 6×6×6 k-mesh, spin-polarised): 57 s on 4 vCPUs (AMD EPYC)."]}}